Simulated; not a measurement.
{"formula": "Y3Ni8Cu", "space_group": "R3m", "property": "magnetic ground state among collinear orders", "method": {"name": "r²SCAN", "program": "dft", "known_error": "On metals of V to Ni other than oxides and halides in our tests, it told rightly whether a magnet has a net moment or is an antiferromagnet in 82 of 96, made strong magnets' net moments 14% too large on average, and gave moments to 13 of 22 that have no magnetic order. Its competing phases and elements may have used any of our builds. Put on one zero, their energies agreed within 0.13 meV per atom in nine of ten, but about one magnetic run in fifty ended in another state."}, "notes": ["The moments are spins alone, and a site's is that within a sphere whose radius is about 0.4 of its atom's shortest bond.", "A label such as Y2 counts that element's sites, in the structure's order.", "Moments that are too large can reverse the polarisation's sign, as they do in iron.", "In our tests r²SCAN made most magnetic metals' net moments too large, a few by over half. A weak moment can be several times too large, and even a large one may not be real."], "caution": "Some of these results are doubtful; see the notes after them.", "structure": {"cell": {"a": 4.927, "c": 24.247}, "sites": [["Y", "3a", 0, 0, 0], ["Y", "3a", 0, 0, 0.1303], ["Y", "3a", 0, 0, 0.5191], ["Ni", "3a", 0, 0, 0.3192], ["Ni", "3a", 0, 0, 0.8197], ["Ni", "9b", 0.1684, 0.8316, 0.4015], ["Ni", "9b", 0.1687, 0.8313, 0.9041], ["Cu", "3a", 0, 0, 0.6392]], "relaxed_in": "r²SCAN", "starting_structure": "a calculated one from the Alexandria database"}, "values": {"magnetic_order": "ferromagnetic", "kind_of_order_is_decided_in_this_method": false, "net_moment_μB_per_formula_unit": 0.88, "magnetisation_T": 0.06, "site_moments_μB": {"Y2": -0.03, "Y3": -0.03, "Ni1": 0.2, "Ni2": 0.14, "Ni3": 0.15, "Ni4": 0.15}, "spin_polarisation_at_fermi_level_percent": -28, "list_of_orders": [{"order": "parallel spins (0.2 μB on only 5/8 of the Ni)", "energy_meV_per_magnetic_atom": 0}, {"order": "no moments", "energy_meV_per_magnetic_atom": 1.0}]}, "ground_state": {"method": "r²SCAN", "program": "dft", "energy_above_hull_meV_per_atom": 33}, "notes_on_the_results": {"notes": ["By their coarse meshes of k-points, the list's energies can be several meV off.", "The polarisation is averaged over about 0.1 eV, and is negative since it favours the minority spin.", "The magnetic order is undecided, since the lowest states are too close to rank with confidence. One of them has no moments, and the values are for another. DFT often gives a metal weak moments that the real one lacks, so this one's may not be real.", "This is the lowest state found from 14 collinear starts. The list's distances and energies, per Ni, are from rougher runs with fewer k-points, on the structure relaxed from parallel spins. With the full k-points, and relaxed only where that promised a gain, the best other state lies 1.2 meV per Ni higher."]}}